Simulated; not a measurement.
{"formula": "BaMg3Zn2", "space_group": "C2/m", "property": "electric field gradients and quadrupole couplings", "method": {"name": "r²SCAN", "program": "dft", "known_error": "In our tests on 74 crystals, 83 quadrupole couplings of various elements lay typically 10% from the measured ones, and within 25% four times in five, though small ones can be far off."}, "notes": ["The gradients are for atoms at rest. Vzz is the tensor's principal value of largest size. A coupling is the size of eQVzz/h, for the isotope's tabulated quadrupole moment Q (Stone, IAEA, INDC(NDS)-0833, 2021). A site's number counts its element's sites in the structure's order."], "caution": "Some of these results are doubtful; see the notes after them.", "values": {"sites": {"Ba": {"Vzz_1e21_V_per_m2": 4.08, "asymmetry": 0.85, "isotope": "137Ba", "quadrupole_coupling_size_MHz": 23.3, "highest_NQR_line_MHz": 13.0}, "Mg1": {"Vzz_1e21_V_per_m2": 0.65, "asymmetry": 0.54, "isotope": "25Mg", "quadrupole_coupling_size_MHz": 3.11, "highest_NQR_line_MHz": 0.886}, "Mg2": {"Vzz_1e21_V_per_m2": -0.23, "asymmetry": 0.61, "isotope": "25Mg", "quadrupole_coupling_size_MHz": 1.09, "highest_NQR_line_MHz": 0.307}, "Mg3": {"Vzz_1e21_V_per_m2": 1.19, "asymmetry": 0.38, "isotope": "25Mg", "quadrupole_coupling_size_MHz": 5.72, "highest_NQR_line_MHz": 1.67}, "Zn1": {"Vzz_1e21_V_per_m2": 1.55, "asymmetry": 0.85, "Vzz_axis": "at 47° to its shortest bond (to Mg)", "isotope": "67Zn", "quadrupole_coupling_size_MHz": 4.59, "highest_NQR_line_MHz": 1.24}, "Zn2": {"Vzz_1e21_V_per_m2": -1.78, "asymmetry": 0.58, "Vzz_axis": "towards a neighbouring Mg", "isotope": "67Zn", "quadrupole_coupling_size_MHz": 5.25, "highest_NQR_line_MHz": 1.49}}}, "structure": {"cell": {"a": 17.139, "b": 4.607, "c": 8.593, "beta": 114.55}, "sites": [["Ba", "4i", 0.1544, 0, 0.0683], ["Mg", "4i", 0.0367, 0, 0.3595], ["Mg", "4i", 0.3197, 0, 0.5607], ["Mg", "4i", 0.4098, 0, 0.33], ["Zn", "4i", 0.184, 0, 0.6617], ["Zn", "4i", 0.4831, 0, 0.8426]], "relaxed_in": "r²SCAN", "starting_structure": "a calculated one from the Alexandria database"}, "ground_state": {"method": "r²SCAN", "program": "dft", "energy_above_hull_meV_per_atom": 17, "magnetic_order": "none"}, "notes_on_the_results": {"notes": ["At Zn1, a coarser mesh of k-points changes the gradient by 7%.", "At Zn2, a coarser mesh of k-points changes the gradient by 6%.", "At Ba, Mg1, Mg2 and Mg3, a coarser mesh of k-points may change the gradient by up to a quarter, or by 0.04 × 10²¹ V/m² where it is small.", "Where the asymmetry is near 1, Vzz's sign and axis say little."]}, "run_times": {"this_property": ["r²SCAN single point with electric field gradients, 2 runs (12 atoms): 15 s (324 k-points) and 24 s (648 k-points) on 16 vCPUs (AMD EPYC)."]}}